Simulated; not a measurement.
{"formula": "Li2Ba2Pb7(P4O13)2(P2O7)2", "space_group": "P-1", "property": "relaxed structure and formation energy", "method": {"name": "r²SCAN", "program": "dft", "known_error": "On oxides and halides in our tests, it missed measured formation enthalpies by 0.07 eV per atom and volumes by 1% on average. Its competing phases and elements may have used any of our builds. Put on one zero, their energies agreed within 0.13 meV per atom in nine of ten, but about one magnetic run in fifty ended in another state."}, "notes": ["The values with spin–orbit coupling rest on a further run, with no atom moved. All the others leave it out. In our tests on four compounds of Pb, formation energies lay 0.12 eV per atom below measured enthalpies on average without the coupling, and 0.03 below with it.", "The hull is built from a list of measured and predicted phases of these elements, in the same method. Most of those were relaxed by a learned potential and then loosely by DFT, which in a few left the potential's cell as it was.", "Without spin–orbit coupling, which lowers free atoms of Tl, Pb, Bi and Po, the cohesive energy is too high.", "A label such as Pb1 counts that element's sites, in the structure's order.", "Our list of phases has no other structure of this formula, so none was compared.", "The gap in r²SCAN is typically 20 to 30% too narrow, by our tests.", "With spin–orbit coupling a gap in r²SCAN is usually too narrow, so it needn't be nearer the real one than the gap without."], "caution": "Some of these results are doubtful; see the notes after them.", "structure": {"cell": {"a": 7.452, "b": 7.808, "c": 15.532, "alpha": 80.38, "beta": 85.29, "gamma": 79.17}, "sites": [["Li", "2i", 0.0001, 0.4911, 0.3102], ["Ba", "2i", 0.1673, 0.0011, 0.2489], ["Pb", "1a", 0, 0, 0], ["Pb", "2i", 0.2364, 0.6394, 0.4963], ["Pb", "2i", 0.3906, 0.3079, 0.003], ["Pb", "2i", 0.4073, 0.6817, 0.7538], ["P", "2i", 0.0292, 0.5996, 0.8777], ["P", "2i", 0.1851, 0.0464, 0.5864], ["P", "2i", 0.2124, 0.6351, 0.1479], ["P", "2i", 0.2811, 0.2689, 0.4239], ["P", "2i", 0.3286, 0.0378, 0.8412], ["P", "2i", 0.3869, 0.2642, 0.6728], ["O", "2i", 0.0044, 0.1593, 0.603], ["O", "2i", 0.0342, 0.6524, 0.7792], ["O", "2i", 0.0492, 0.5829, 0.0987], ["O", "2i", 0.0964, 0.3914, 0.4261], ["O", "2i", 0.1042, 0.2615, 0.0775], ["O", "2i", 0.1503, 0.6407, 0.2419], ["O", "2i", 0.1628, 0.9741, 0.8176], ["O", "2i", 0.1969, 0.8518, 0.6131], ["O", "2i", 0.2196, 0.558, 0.9133], ["O", "2i", 0.2371, 0.8161, 0.0988], ["O", "2i", 0.2564, 0.082, 0.4872], ["O", "2i", 0.2551, 0.4302, 0.6452], ["O", "2i", 0.306, 0.0886, 0.9323], ["O", "2i", 0.3353, 0.2114, 0.3355], ["O", "2i", 0.3379, 0.0974, 0.6394], ["O", "2i", 0.3529, 0.2195, 0.7772], ["O", "2i", 0.3811, 0.4945, 0.1327], ["O", "2i", 0.4138, 0.7402, 0.3469], ["O", "2i", 0.4255, 0.3427, 0.4623], ["O", "2i", 0.4972, 0.0965, 0.172]], "relaxed_in": "r²SCAN", "before_relaxation": {"source": "a measured one from the Crystallography Open Database", "space_group": "P-1", "cell": {"a": 7.458, "b": 7.802, "c": 15.632, "alpha": 80.37, "beta": 85.33, "gamma": 78.98}, "sites": [["Li", "2i", 0.006, 0.49, 0.3093], ["Ba", "2i", 0.1653, 0.0036, 0.2468], ["Pb", "1a", 0, 0, 0], ["Pb", "2i", 0.2348, 0.6417, 0.4945], ["Pb", "2i", 0.3926, 0.3023, 0.0041], ["Pb", "2i", 0.41, 0.672, 0.7502], ["P", "2i", 0.0312, 0.5952, 0.8776], ["P", "2i", 0.1821, 0.0468, 0.5896], ["P", "2i", 0.2159, 0.6349, 0.1461], ["P", "2i", 0.2744, 0.2617, 0.4241], ["P", "2i", 0.3314, 0.0346, 0.8413], ["P", "2i", 0.3878, 0.259, 0.6741], ["O", "2i", 0.0046, 0.1651, 0.6076], ["O", "2i", 0.0418, 0.6474, 0.7803], ["O", "2i", 0.0468, 0.5859, 0.1006], ["O", "2i", 0.0931, 0.39, 0.4287], ["O", "2i", 0.1027, 0.2647, 0.0789], ["O", "2i", 0.166, 0.63, 0.2413], ["O", "2i", 0.173, 0.9647, 0.8174], ["O", "2i", 0.1874, 0.8541, 0.6152], ["O", "2i", 0.2204, 0.5517, 0.9132], ["O", "2i", 0.2325, 0.8206, 0.1007], ["O", "2i", 0.2462, 0.0821, 0.4896], ["O", "2i", 0.2594, 0.4274, 0.6453], ["O", "2i", 0.3041, 0.086, 0.9312], ["O", "2i", 0.3188, 0.2006, 0.3373], ["O", "2i", 0.3396, 0.0937, 0.6392], ["O", "2i", 0.3502, 0.217, 0.777], ["O", "2i", 0.3829, 0.4985, 0.1254], ["O", "2i", 0.4143, 0.7482, 0.3444], ["O", "2i", 0.4258, 0.335, 0.4572], ["O", "2i", 0.4915, 0.0925, 0.1723]]}}, "values": {"formation_energy_eV_per_atom": -2.354, "energy_above_hull_meV_per_atom": 0, "cohesive_energy_eV_per_atom": 5.23, "band_gap_eV": 4.58, "gap_is_direct": true, "least_direct_gap_eV": 4.58, "density_g_per_cm3": 5.23, "volume_Å3_per_atom": 13.87, "magnetic_order": "none", "formation_energy_with_spin_orbit_eV_per_atom": -2.313, "band_gap_with_spin_orbit_eV": 4.13, "least_direct_gap_with_spin_orbit_eV": 4.13, "dimensions_of_bonding": 3, "is_polar": false, "nearest_neighbours_Å": {"P–O": 1.49, "Li–O": 1.9, "Pb–O": 2.38, "Ba–O": 2.71}, "neighbours": {"Li": "4 O at 1.90 to 1.99 Å [LiO₄ tetrahedron, angles 96 to 125°]", "Ba": "9 O at 2.71 to 3.08 Å [1 more O at 3.46 Å]", "Pb1": "8 O at 2.51 to 3.01 Å [2 more O at 3.33 Å]", "Pb2": "8 O at 2.58 to 2.77 Å", "Pb3": "6 O at 2.38 to 3.01 Å [1 more O at 3.15 Å]", "Pb4": "7 O at 2.46 to 2.90 Å [1 more O at 3.20 Å]", "P1, P2, P3, P4, P5 and P6": "4 O at 1.49 to 1.65 Å", "O1, O10, O14 and O18": "1 P at 1.49 to 1.53 Å, 1 Pb at 2.46 to 2.65 Å and 1 Ba at 2.77 to 2.90 Å", "O2": "1 P at 1.51 Å, 1 Li at 1.98 Å, 1 Ba at 2.82 Å and 1 Pb at 2.82 Å", "O3, O11, O15 and O16": "2 P at 1.59 to 1.65 Å (126 to 140° apart)", "O4": "1 P at 1.52 Å, 1 Li at 1.97 Å and 2 Pb at 2.70 and 2.77 Å", "O5 and O20": "1 P at 1.53 to 1.54 Å, 2 Pb (1 at 2.40 to 2.47 and 1 at 2.79 to 2.94 Å) and 1 Ba at 2.82 to 3.08 Å", "O6": "1 P at 1.50 Å, 1 Li at 1.90 Å and 1 Ba at 2.86 Å", "O7": "1 P at 1.51 Å, 1 Ba at 2.71 Å and 2 Pb at 2.90 and 3.01 Å", "O8, O13 and O19": "1 P at 1.49 to 1.52 Å and 2 Pb at 2.38 to 2.79 Å", "O9": "1 P at 1.52 Å and 2 Pb at 2.41 and 2.86 Å", "O12": "1 P at 1.49 Å, 1 Li at 1.99 Å and 1 Pb at 2.60 Å", "O17": "1 P at 1.54 Å and 3 Pb (1 at 2.51, 1 at 2.67 and 1 at 3.01 Å)"}, "shortest_distances_of_other_pairs_Å": {"Pb–P": 3.23, "Ba–P": 3.43, "Li–Pb": 3.46, "Pb–Pb": 3.66}, "lowest_mixture_of_other_formulas": [{"formula": "Pb2P2O7", "space_group": "P-1", "share_of_atoms": 0.559, "formation_energy_eV_per_atom": -2.141, "structure_is_from": "the Materials Project"}, {"formula": "Li3Ba2P7O21", "space_group": "P2_1/c", "share_of_atoms": 0.209, "formation_energy_eV_per_atom": -2.611, "structure_is_from": "the Materials Project"}, {"formula": "Li2Ba6Pb3(P4O13)2(P2O7)2", "space_group": "P-1", "share_of_atoms": 0.2, "formation_energy_eV_per_atom": -2.664}, {"formula": "LiPO3", "space_group": "P2/c", "share_of_atoms": 0.032, "formation_energy_eV_per_atom": -2.458}], "energy_above_that_mixture_meV_per_atom": 0}, "measured": ["Measured at an unlisted temperature: a = 7.458 Å, b = 7.802 Å, c = 15.632 Å, α = 80.37°, β = 85.33° and γ = 78.98° (Zhang et al., Dalton Transactions, 2017; COD 7042449). The relaxed volume is 0.6% smaller. In the measured cell, the relaxed fractional coordinates put every atom within 0.16 Å of its measured place.", "Measured: volume 13.95 Å³/atom (296 K, diffraction)."], "notes_on_the_results": {"notes": ["DFT reaches this structure both by itself and after a learned potential has taken the relaxation's first steps. No distortion of lower symmetry was looked for, except any that an order of spins or orbitals brings, so the crystal may be unstable against one.", "Through its 4 O, Li shares an edge with 1 Pb, and corners with 2 Ba, 2 Pb and 4 P. Through its 9 O, Ba shares a face with 1 Pb, edges with 4 Pb and 2 P, and corners with 2 Li and 5 P. Through its 6 to 8 O, each Pb shares faces with 0 to 2 Ba, edges with 0 to 1 Li, 0 to 2 Ba, 2 to 4 Pb and 0 to 2 P, and corners with 0 to 1 Li, 0 to 2 Pb and 3 to 6 P. Through its 4 O, each P shares edges with 0 to 1 Ba and 0 to 2 Pb, and corners with 0 to 1 Li, 0 to 2 Ba, 2 to 4 Pb and 1 to 2 P (P–O–P 126 to 140°).", "The formation energy is relative to bcc Li, bcc Ba, fcc Pb, black P (measured enthalpies usually start from red P or else from white P, which lies higher) and O₂ molecules.", "The relaxed crystal is itself among the listed phases, and the Materials Project or the COD lists a sample in its space group.", "No moments survive from a start with parallel spins.", "The band gap is direct, at the zone-boundary point k = (0.5, 0.5, 0.5). The valence bands are as high at the zone-boundary point k = (0.5, 0.5, 0), to within 0.01 eV. Here k is in the reciprocal axes of the conventional cell.", "Its band edges weren't searched for again with spin–orbit coupling, so its gap with that may be too wide."]}, "run_times": {"relaxation_and_ground_state": ["The learned potential PET-MAD, first guess at the structure, which DFT may not use (63 atoms): 51 s on 4 vCPUs (AMD EPYC).", "r²SCAN single point, 3 runs (63 atoms): from 10 s (8 k-points) to 37 s (12 k-points, spin-polarised) on 16 vCPUs, summing to 65 s.", "r²SCAN relaxation, 3 runs (63 atoms): from 24 s (8 k-points, 9 steps) to 43 s (12 k-points, 12 steps) on 16 vCPUs, summing to 1.7 min.", "r²SCAN single point with band energies, 2 runs (63 atoms, 12 k-points): 16 s (bands at 14 k-points) and 35 s (bands at 60 k-points) on 16 vCPUs (AMD EPYC).", "r²SCAN+SOC single point with band energies (63 atoms, 8 k-points, bands at 10 k-points): 66 s on 16 vCPUs (Intel Xeon).", "Together these used 80 vCPU-minutes."]}}